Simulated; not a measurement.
{"material": "amorphous SiO₂/largely crystalline HfO₂ with an oxide layer of 75% Ge and 25% Ca", "family": "dipole layers between amorphous silica and largely crystalline hafnia", "design": {"dopant": "Ge", "codopant": "Ca", "share": 25}, "added_cations_1e14_per_cm2": {"Ca": 1.81, "Ge": 5.44}, "method": "Learned potentials made this structure. NEP89 quenched the two films, and PET-MAD relaxed them, and then, with every mass set to 25 u, melted the middle of the stack at 5000 K, held it at 3200 K for 4.5 ps, cooled it to 1400 K in 9 ps and then to 100 K, and relaxed it. r²SCAN at 500 eV (PAW, Γ point, dipole correction) then relaxed it for up to 12 steps, towards 0.12 eV/Å. Atoms tagged 0 stayed where the potentials put them, and those tagged 2 moved as one body. The undoped stacks' and crystalline oxides' values were calculated beforehand in the DFT code, with the same PAW files. A threshold shift is the vacuum step of a blank, which is the same stack with a layer of HfO₂, less this stack's.", "check_against_measurements": "This method missed its check: for six elements, differences between mean shifts were 0.32 V off, where 0.25 was allowed and predicting no change gives 0.44. That supports a large change's direction, and not its size. The other quantities are unchecked. No measured shift was compared for Ca. No measured shift was compared for Ge.", "limits": "There is no silicon channel, gate metal or fixed charge, and the layer was put at the interface by hand. The potentials have no explicit long-range electrostatics. PET-MAD's energies favour large dipoles more than r²SCAN's do, so it probably exaggerates differences between layers. The slab's free faces can set its gap. The melt's height is fixed by an assumed volume for each oxide, which the added thickness mostly repeats.", "note": "This is one small glass. Its step scatters from glass to glass by 0.6 to 1.2 V, depending on the layer, so only the mean of many is a prediction. A state's shares are as the DFT code divides it among the atoms, and another division would give other shares.", "zero_of_the_shifts": "The blank only adds HfO₂ to HfO₂, which should shift nothing, yet its vacuum step lies 0.26 ± 0.05 V from that of the stack with no layer, for an unknown cause. So the zero of these shifts is unsure by about that much, and those from the blank were mostly more negative than the measured ones. This layer's mean shift is negative from the blank and positive from the stack with no layer, so the calculation doesn't show which way it moves a threshold.", "threshold_shift_of_all_cells_V": {"mean": -0.26, "standard_error": 0.087, "cells": 128, "mean_from_the_stack_with_no_layer": 0.005}, "r2SCAN": {"vacuum_step_hafnia_less_silica_eV": -0.991, "slab_gap_eV": 4.057, "highest_filled_state_shares": {"O": 0.95, "Si": 0.01, "Hf": 0.03, "Ca": 0.0, "Ge": 0.01}, "lowest_empty_state_shares": {"O": 0.61, "Si": 0.03, "Hf": 0.07, "Ca": 0.02, "Ge": 0.26}, "threshold_shift_V": -0.932, "largest_force_left_eV_per_angstrom": 0.069, "dopants": {"Ca": {"effective_coordination_number": 4.29, "oxygen_bond_angstrom": 2.381, "share_of_its_oxygens_on_Si": 0.89, "share_of_its_oxygens_on_Hf": 0.44}, "Ge": {"effective_coordination_number": 3.98, "oxygen_bond_angstrom": 1.751, "share_of_its_oxygens_on_Si": 0.4, "share_of_its_oxygens_on_Hf": 0.4}}, "Si_O_Si_bridges": 41, "oxygens_on_one_Si": 15, "O_O_bonds": 0}, "structure_from_the_learned_potentials": {"cell_angstrom": [10.5, 10.5, 29.0], "elements": "O O O O O Si O Si O O O O Si O Si O Si O Si O O O O Si O Si Si Si O Si O O O Si O Si Si O Si Si O O Si O O Si O Si O O O O O O O Si Si O O O O Si O O O O O O Si O O Si O O O O Hf O Hf Hf Hf Hf O O O O O O O Hf O O O O O O Hf O Hf Hf O O O O O O Hf O O O O Hf O Hf O O O Hf O Hf O O O O Hf O O O O O Hf Hf Hf O O Hf Hf O O Hf O Hf Hf Hf O Ca Ge O O O Ge O O O Ge O O O Ge O Ca Ge O O O Ge", "tags": "1110100010101001100111111110100100011111110100100011001110100000010000101121112222212122212111212212111121221121212122222211221222121111121121121111111111111111111111", "positions_angstrom": [[7.952, 3.312, 12.357], [1.979, 9.545, 10.045], [6.759, 7.891, 12.076], [7.817, 4.798, 7.995], [2.067, 2.662, 14.177], [1.522, 1.25, 6.245], [5.402, 3.393, 7.738], [4.64, 0.647, 6.376], [0.162, 0.371, 14.03], [2.52, 8.545, 5.425], [4.032, 4.421, 9.799], [1.077, 5.396, 6.725], [5.287, 0.489, 9.539], [9.558, 6.74, 7.956], [8.636, 4.002, 6.839], [9.431, 0.887, 9.108], [5.323, 4.614, 15.619], [3.071, 0.876, 6.13], [10.462, 2.067, 8.598], [10.128, 9.204, 15.768], [6.334, 4.514, 14.301], [7.565, 6.761, 9.807], [4.691, 1.828, 10.305], [10.381, 6.043, 11.298], [10.458, 2.461, 12.385], [2.159, 8.197, 10.977], [8.912, 2.0, 12.641], [1.106, 8.886, 6.142], [0.832, 7.349, 11.222], [4.436, 5.568, 5.743], [0.708, 10.421, 5.682], [0.533, 2.887, 9.868], [4.964, 9.688, 5.742], [10.241, 6.297, 6.537], [1.336, 2.779, 5.639], [9.316, 0.086, 15.057], [3.392, 9.088, 13.736], [8.65, 9.044, 10.433], [4.074, 3.19, 10.917], [8.415, 0.154, 10.156], [2.957, 7.428, 9.743], [9.72, 5.317, 9.99], [2.011, 4.146, 6.271], [8.598, 0.824, 11.594], [1.316, 8.785, 7.769], [4.153, 4.334, 8.223], [2.562, 2.956, 11.463], [5.995, 3.208, 6.214], [0.04, 7.7, 5.759], [4.352, 5.691, 7.364], [0.773, 4.825, 11.861], [7.991, 9.577, 14.656], [7.597, 3.036, 6.108], [9.241, 5.176, 5.87], [4.642, 9.597, 9.963], [0.961, 3.263, 11.39], [8.04, 7.698, 11.154], [9.753, 3.099, 7.58], [8.409, 1.369, 14.059], [5.626, 4.54, 5.349], [3.855, 8.33, 7.663], [4.02, 8.399, 6.034], [4.667, 7.1, 5.298], [5.421, 1.825, 5.61], [1.115, 1.322, 7.79], [6.906, 0.432, 9.678], [2.792, 3.655, 7.625], [5.012, 0.698, 7.96], [2.661, 8.774, 8.686], [3.067, 4.83, 5.229], [7.445, 0.376, 18.164], [8.626, 5.834, 8.925], [4.062, 8.048, 18.082], [4.394, 2.55, 18.927], [2.28, 1.988, 23.769], [2.362, 3.039, 16.938], [4.138, 9.484, 19.61], [5.771, 0.221, 20.139], [7.53, 8.386, 23.342], [2.278, 5.8, 22.247], [0.529, 8.387, 23.345], [0.53, 3.135, 23.344], [7.53, 6.913, 21.954], [9.256, 0.165, 20.068], [0.529, 9.637, 21.76], [1.365, 8.612, 17.714], [0.53, 1.664, 21.955], [5.78, 7.241, 23.768], [0.53, 4.387, 21.762], [6.339, 0.196, 14.265], [9.277, 9.68, 23.716], [5.061, 3.967, 11.944], [3.786, 4.726, 15.031], [0.963, 4.942, 15.322], [9.278, 1.988, 23.768], [2.03, 3.079, 19.614], [4.03, 8.386, 23.346], [7.528, 1.663, 21.954], [9.098, 1.622, 18.27], [5.778, 5.799, 22.246], [2.251, 8.304, 20.016], [7.628, 5.891, 18.354], [5.928, 8.168, 19.719], [0.812, 5.774, 18.059], [2.279, 7.239, 23.771], [9.272, 1.069, 16.366], [5.778, 0.55, 22.244], [9.279, 7.239, 23.77], [3.883, 5.55, 18.175], [2.436, 8.458, 14.929], [4.027, 4.385, 21.763], [0.609, 9.638, 19.57], [7.529, 9.636, 21.759], [2.404, 6.977, 18.57], [4.027, 9.636, 21.761], [4.079, 0.279, 18.044], [2.277, 9.681, 23.719], [2.278, 0.55, 22.245], [0.529, 6.914, 21.955], [9.279, 0.551, 22.243], [5.779, 1.99, 23.769], [5.778, 4.431, 23.721], [0.569, 0.786, 18.386], [9.272, 8.336, 18.949], [7.529, 3.135, 23.345], [4.029, 1.663, 21.956], [2.222, 5.588, 20.155], [4.029, 6.912, 21.958], [7.527, 4.386, 21.761], [2.276, 4.43, 23.721], [7.759, 4.357, 19.679], [9.279, 5.8, 22.246], [7.44, 9.544, 19.613], [5.74, 6.087, 16.19], [7.098, 8.124, 17.274], [5.786, 1.666, 17.704], [3.839, 4.238, 19.689], [9.278, 4.429, 23.718], [2.372, 0.291, 20.069], [2.501, 1.561, 18.281], [5.78, 9.681, 23.718], [0.408, 4.298, 19.631], [5.657, 6.724, 18.201], [4.029, 3.135, 23.346], [9.904, 3.73, 17.64], [5.163, 7.55, 10.493], [1.739, 0.993, 14.405], [5.812, 0.768, 15.947], [9.358, 5.56, 20.181], [7.321, 2.837, 18.469], [8.568, 7.284, 17.711], [4.994, 9.094, 14.057], [5.493, 3.366, 16.585], [5.768, 1.721, 13.18], [10.411, 5.109, 16.692], [9.406, 2.968, 19.924], [5.756, 5.231, 19.974], [1.994, 0.418, 16.093], [1.32, 9.246, 16.087], [9.089, 6.756, 12.008], [6.93, 7.466, 14.65], [2.353, 3.846, 15.43], [9.301, 6.443, 16.318], [2.917, 0.122, 13.448], [3.11, 8.26, 12.308], [6.309, 3.345, 12.993]]}, "structure_after_r2SCAN": {"cell_angstrom": [10.5, 10.5, 29.0], "elements": "O O O O O Si O Si O O O O Si O Si O Si O Si O O O O Si O Si Si Si O Si O O O Si O Si Si O Si Si O O Si O O Si O Si O O O O O O O Si Si O O O O Si O O O O O O Si O O Si O O O O Hf O Hf Hf Hf Hf O O O O O O O Hf O O O O O O Hf O Hf Hf O O O O O O Hf O O O O Hf O Hf O O O Hf O Hf O O O O Hf O O O O O Hf Hf Hf O O Hf Hf O O Hf O Hf Hf Hf O Ca Ge O O O Ge O O O Ge O O O Ge O Ca Ge O O O Ge", "tags": "1110100010101001100111111110100100011111110100100011001110100000010000101121112222212122212111212212111121221121212122222211221222121111121121121111111111111111111111", "positions_angstrom": [[8.028, 3.136, 12.229], [2.032, 9.506, 10.081], [6.781, 7.96, 12.01], [7.817, 4.798, 7.995], [2.341, 2.391, 14.092], [1.522, 1.25, 6.245], [5.402, 3.393, 7.738], [4.64, 0.647, 6.376], [0.294, 0.196, 13.942], [2.52, 8.545, 5.425], [4.068, 4.422, 9.801], [1.077, 5.396, 6.725], [5.301, 0.475, 9.538], [9.558, 6.74, 7.956], [8.636, 4.002, 6.839], [9.418, 0.888, 9.055], [5.556, 4.375, 15.552], [3.071, 0.876, 6.13], [10.462, 2.067, 8.598], [10.289, 9.021, 15.726], [6.534, 4.318, 14.217], [7.55, 6.729, 9.797], [4.641, 1.792, 10.275], [10.381, 6.029, 11.294], [10.55, 2.387, 12.416], [2.212, 8.118, 10.96], [9.016, 1.872, 12.613], [1.106, 8.886, 6.142], [0.87, 7.309, 11.241], [4.436, 5.568, 5.743], [0.708, 10.421, 5.682], [0.517, 2.868, 9.882], [4.964, 9.688, 5.742], [10.241, 6.297, 6.537], [1.336, 2.779, 5.639], [9.488, -0.086, 14.996], [3.529, 8.865, 13.675], [8.645, 9.008, 10.281], [4.094, 3.17, 10.899], [8.44, 0.133, 10.115], [2.942, 7.378, 9.678], [9.73, 5.317, 9.976], [2.011, 4.146, 6.271], [8.768, 0.663, 11.584], [1.316, 8.785, 7.769], [4.153, 4.334, 8.223], [2.578, 2.997, 11.44], [5.995, 3.208, 6.214], [0.04, 7.7, 5.759], [4.352, 5.691, 7.364], [0.725, 4.793, 11.879], [8.182, 9.422, 14.558], [7.597, 3.036, 6.108], [9.241, 5.176, 5.87], [4.702, 9.56, 9.941], [0.974, 3.242, 11.399], [8.05, 7.714, 11.094], [9.753, 3.099, 7.58], [8.522, 1.247, 14.028], [5.626, 4.54, 5.349], [3.855, 8.33, 7.663], [4.02, 8.399, 6.034], [4.667, 7.1, 5.298], [5.421, 1.825, 5.61], [1.115, 1.322, 7.79], [6.918, 0.506, 9.736], [2.792, 3.655, 7.625], [5.012, 0.698, 7.96], [2.661, 8.774, 8.686], [3.067, 4.83, 5.229], [7.758, 0.139, 18.104], [8.626, 5.834, 8.925], [4.373, 7.804, 18.028], [4.71, 2.31, 18.854], [2.619, 1.723, 23.711], [2.628, 2.772, 16.871], [4.462, 9.249, 19.532], [6.093, -0.014, 20.085], [7.869, 8.121, 23.284], [2.617, 5.534, 22.189], [0.869, 8.122, 23.287], [0.869, 2.87, 23.286], [7.869, 6.648, 21.896], [9.588, -0.084, 20.02], [0.868, 9.372, 21.702], [1.62, 8.35, 17.637], [0.869, 1.399, 21.896], [6.12, 6.976, 23.71], [0.869, 4.122, 21.704], [6.504, 0.002, 14.147], [9.617, 9.415, 23.657], [5.142, 3.861, 11.92], [4.015, 4.483, 14.98], [1.188, 4.617, 15.23], [9.618, 1.723, 23.71], [2.36, 2.84, 19.553], [4.369, 8.121, 23.287], [7.868, 1.398, 21.896], [9.403, 1.398, 18.208], [6.118, 5.534, 22.188], [2.563, 8.067, 19.943], [7.951, 5.682, 18.283], [6.291, 7.944, 19.594], [1.181, 5.487, 17.962], [2.618, 6.974, 23.712], [9.53, 0.918, 16.288], [6.118, 0.285, 22.186], [9.618, 6.974, 23.712], [4.203, 5.301, 18.122], [2.567, 8.203, 14.841], [4.366, 4.12, 21.705], [0.925, 9.4, 19.505], [7.868, 9.372, 21.7], [2.718, 6.736, 18.506], [4.367, 9.371, 21.703], [4.385, 0.037, 17.968], [2.616, 9.416, 23.66], [2.618, 0.286, 22.187], [0.869, 6.649, 21.897], [9.619, 0.286, 22.185], [6.118, 1.725, 23.711], [6.118, 4.166, 23.662], [0.873, 0.545, 18.328], [9.529, 8.128, 18.833], [7.868, 2.87, 23.287], [4.369, 1.398, 21.897], [2.554, 5.347, 20.096], [4.368, 6.647, 21.9], [7.866, 4.121, 21.703], [2.616, 4.165, 23.663], [8.096, 4.129, 19.604], [9.619, 5.535, 22.187], [7.777, 9.331, 19.581], [5.974, 5.836, 16.134], [7.382, 7.828, 17.041], [6.098, 1.434, 17.626], [4.165, 3.995, 19.633], [9.618, 4.164, 23.66], [2.696, 0.043, 19.997], [2.812, 1.324, 18.232], [6.119, 9.416, 23.66], [0.734, 4.054, 19.571], [5.966, 6.468, 18.13], [4.369, 2.87, 23.288], [10.166, 3.518, 17.619], [5.161, 7.504, 10.489], [1.892, 0.753, 14.329], [6.08, 0.523, 15.869], [9.701, 5.321, 20.111], [7.626, 2.615, 18.398], [8.857, 7.072, 17.586], [5.116, 8.898, 14.032], [5.764, 3.119, 16.497], [5.861, 1.556, 13.134], [10.704, 4.857, 16.63], [9.727, 2.727, 19.874], [6.093, 4.987, 19.905], [2.196, 0.159, 15.998], [1.487, 9.009, 16.023], [9.092, 6.78, 11.969], [7.084, 7.327, 14.702], [2.603, 3.563, 15.356], [9.653, 6.223, 16.246], [3.013, -0.135, 13.327], [3.258, 8.055, 12.225], [6.407, 3.172, 12.906]]}, "run_times": ["melt and quench of 2 cells with the learned potential PET-MAD, 64 runs (166 atoms): 2,285 to 4,811 s each on 4 vCPUs (AMD EPYC, Intel Xeon).", "r²SCAN relaxation, 128 runs (166 atoms): 95 to 694 s each on 16 vCPUs (AMD EPYC, Intel Xeon).", "HSE06 single point, 4 runs (166 atoms): 393 to 558 s each on 16 vCPUs (AMD EPYC)."]}